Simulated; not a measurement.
{"formula": "NiRuPt14", "space_group": "Amm2", "property": "orbital make-up of the electronic states", "method": {"name": "r²SCAN, with Löwdin's projections of the states", "program": "our DFT code", "known_error": "In our tests on 61 crystals, our DFT code and VASP agreed within 0.05 eV on a centre and 1 point on a share nine times in ten, but another choice of orbitals often changes a share by 10 to 60% of itself, and typically moves a centre by 0.1 eV, or by 0.3 for an early metal's d and 0.7 for a metal's p."}, "notes": ["Our DFT code projects the states on free atoms' orbitals, made orthogonal by Löwdin's method, and our own script averages over energy, so counts and shares are approximate.", "A shell's centre is the mean energy of the middle 80% of its filled states, over all its element's atoms, and its marks are the means around their 10% and 90% points. Its count includes its share of the bonds, so a formally empty shell has one too.", "Energies are from the Fermi level, and states are counted down to −12 eV. A shell may have gaps between its marks, so its centre is a mean and needn't be a level. Weight in a distant band can pull a mark far out, and the centre too.", "Densities of states are of both spins, and are converged to about 5%, except beside narrow peaks and in dips. Those at the Fermi level are averaged over about 0.1 eV, so beside a steep edge they take in its tail.", "The rest of the states lies in shells that aren't named, such as most elements' outer s, or in no orbital, as between the atoms. Most metals' empty p shells aren't projected on, so their neighbours' counts and shares take in part of that weight.", "These states are calculated without spin–orbit coupling, which would split Pt 5d.", "The remaining notes are on the crystal's structure and ground state.", "The magnetic orders were compared without spin–orbit coupling, which is strong on Ru, and can change which is lowest.", "r²SCAN can give a metal moments that are too large, or that the real one lacks, and can choose the wrong order."], "values": {"filled_shells": {"Ni 3d": {"electrons_per_atom": 8.6, "centre_eV": -2.34, "lower_mark_eV": -4.4, "upper_mark_eV": -0.7}, "Ru 4d": {"electrons_per_atom": 7.1, "centre_eV": -3.08, "lower_mark_eV": -6.0, "upper_mark_eV": -0.5}, "Pt 5d": {"electrons_per_atom": 8.9, "centre_eV": -3.48, "lower_mark_eV": -6.2, "upper_mark_eV": -0.7}}, "states_at_the_fermi_level_per_eV_per_atom": 1.33, "mean_states_per_eV_per_atom_in_ranges_from_the_fermi_level": {"−1.5 to 0 eV": 1.3, "−0.3 to 0 eV": 1.35, "0 to 0.3 eV": 1.22, "0 to 1.5 eV": 0.65}, "shares_at_the_fermi_level_percent": {"Pt 5d": 85, "Ru 4d": 6, "Ni 3d": 4, "the rest": 5}, "states_at_the_fermi_level_per_eV_per_atom_of_its_element": {"Ni 3d": 0.77, "Ru 4d": 1.23, "Pt 5d": 1.3}}, "structure": {"cell": {"a": 9.172, "b": 5.507, "c": 9.546}, "sites": [["Ni", "2a", 0, 0, 0], ["Ru", "2a", 0, 0, 0.4873], ["Pt", "2b", 0.5, 0, 0.1437], ["Pt", "2b", 0.5, 0, 0.6431], ["Pt", "4c", 0.2465, 0, 0.3185], ["Pt", "4c", 0.2467, 0, 0.8182], ["Pt", "4d", 0, 0.2516, 0.2427], ["Pt", "4e", 0.5, 0.2496, 0.8938], ["Pt", "8f", 0.2398, 0.249, 0.0659]], "relaxed_in": "r²SCAN", "starting_structure": "a calculated one from the Alexandria database"}, "ground_state": {"method": "r²SCAN", "program": "our DFT code", "energy_above_hull_meV_per_atom": 48, "magnetic_order": "antiferromagnetic"}, "notes_on_the_results": {"notes": ["Within 1.5 eV of the Fermi level the density of states, per eV and atom and averaged over about 0.1 eV, is highest (1.47) at −0.50 eV. Within 1.5 eV of the Fermi level it is lowest (0.30) at +1.25 eV."]}, "run_times": {"this_property": ["Our DFT code, r²SCAN single point with density of states (32 atoms, 7×7×7 k-mesh, 13×13×13 k-mesh for the density of states, spin-polarised): 77 min on 16 vCPUs (Intel Xeon)."]}}